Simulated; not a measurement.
{"material": "amorphous Zn₅₀Ga₂₃Sn₁₅W₁₂ oxide", "family": "amorphous oxide semiconductors", "design": {"base": "Zn", "second": "Ga", "second_percent": 23, "third": "Sn", "third_percent": 15, "fourth": "W", "fourth_percent": 12}, "nominal_atomic_percent": {"Ga": 9.18, "O": 60.08, "Sn": 5.99, "W": 4.79, "Zn": 19.96}, "method": "One cell of this glass, which learned potentials quenched from the melt and DFT then relaxed. One cell's values scatter about the glass's. Springs kept the hot anions from pairing. So fast a quench leaves more disorder than a real glass has, and the composition may really crystallise or unmix. VASP then calculated the cells in r²SCAN+rVV10 at one k-point, without spin. A cell counts as relaxed if no force is over 0.15 eV/Å. A learned potential proposes how the ions follow a strain or a field, and directions in which it slides are pinned. That can leave one cell's modulus a fifth too high. The moduli are Voigt's averages, an upper bound. Neighbours are counted within 1.32 times the cation's usual distance to its three nearest anions, and their means are over the cations. The mean bond length averages each kind of bond's median. The formation energy is from the elements' crystals and molecules, whose runs had their own cutoff and k-meshes, with no correction. The electrons' responses are plain r²SCAN's. ε∞ is from our DFT code, by perturbation theory on a 3×3×3 mesh, with the cells as VASP had relaxed them. The ions' part of κ is VASP's, with Born charges from a finite field at one k-point. The spectrum is VASP's, of independent electrons on a 3×3×3 mesh, with the empty bands raised by HSE06's shift. Tauc's line is fitted where α is 30,000 to 200,000 per cm, and no gap is given where it ends well below the cells' lowest transitions. The index is at 633 nm, from our DFT code's ε∞, with that spectrum's dispersion.", "check_against_measurements": {"summary": "Against measurements on dense films and bulk glasses of oxides and oxynitrides, this method's mean error, and its root-mean-square error in a change, were: density 1% low and 5% (45 cases); Young's modulus 18% low and 21% (29 cases); index 1% high and 3% (34 cases); dielectric constant κ 3% low and 37% (76 cases); Tauc gap 13% low and 23% (31 cases, and 1 with no value). Over amorphous materials of all sorts, they were 1% high and 2% for 50 bond lengths, and 1% high and 13% for 53 coordination numbers. No formation energy or thermal conductivity was compared. Those cases had ε∞ from VASP's finite field at one k-point, so the index and κ with our DFT code's ε∞ haven't been compared with measurements.", "properties": {"density": {"bar": "met", "least_change_taken_as_resolved": "12%"}, "Young's modulus": {"bar": "missed, with an error in a change of 21% (23% among films), against a bar of 11% and 64% for predicting no change", "least_change_taken_as_resolved": "26%"}, "refractive index": {"bar": "missed, with an error in a change of 4.1% among films, against a bar of 3.5% and 19% for predicting no change", "least_change_taken_as_resolved": "7%"}, "dielectric constant κ": {"bar": "missed, with an error in a change of 37% (45% among films), against a bar of 15% and 90% for predicting no change", "least_change_taken_as_resolved": "57%"}, "mean bond length": {"bar": "missed, with an error in a change of 2.7% among films, against a bar of 2% and 22% for predicting no change", "least_change_taken_as_resolved": "4%"}, "mean coordination number": {"bar": "missed, with an error in a change of 13% (15% among films), against a bar of 10% and 69% for predicting no change", "least_change_taken_as_resolved": "17%"}}}, "atoms_in_the_cell": {"Ga": 8, "O": 58, "Sn": 6, "W": 5, "Zn": 19}, "density_g_per_cm3": 6.138, "youngs_modulus_gpa": 102.952, "mean_coordination": 4.816, "mean_bond_length_angstrom": 1.978, "formation_energy_ev_per_atom": -1.844, "static_dielectric_constant": 14.527, "refractive_index": 2.076, "tauc_gap_ev": 3.515, "bulk_modulus_gpa": 96.2, "shear_modulus_gpa": 38.949, "electronic_dielectric_constant": 4.12, "hse06_gap_between_levels_at_gamma_ev": 3.18, "failures": [], "structure_from_the_learned_potential": {"cubic_cell_side_angstrom": 10.577, "positions_angstrom": {"Ga": [[8.707, 3.963, 3.466], [8.865, 1.515, 1.621], [4.384, 4.666, 10.026], [4.57, 7.42, 5.536], [3.326, 10.041, 4.15], [2.408, 2.095, 9.554], [0.14, 9.786, 4.937], [1.968, 7.324, 3.687]], "O": [[8.579, 6.245, 9.528], [4.292, 3.149, 5.297], [9.114, 8.031, 0.994], [3.267, 0.155, 5.895], [9.829, 5.025, 5.647], [6.647, 6.868, 0.844], [6.305, 7.456, 8.751], [3.382, 3.315, 0.121], [2.647, 0.862, 0.382], [5.142, 2.898, 2.866], [3.126, 9.522, 8.478], [6.701, 8.65, 3.175], [6.736, 9.292, 0.394], [2.548, 3.522, 2.78], [0.692, 9.664, 6.697], [8.891, 1.491, 7.729], [0.277, 1.049, 5.085], [7.681, 0.246, 2.192], [5.26, 5.775, 5.182], [8.281, 9.352, 6.751], [7.268, 0.263, 4.824], [3.711, 1.897, 8.159], [0.718, 2.8, 10.299], [0.284, 6.66, 3.297], [4.227, 4.805, 8.193], [2.499, 5.61, 4.699], [10.5, 3.798, 3.158], [8.089, 3.114, 1.927], [9.217, 8.969, 4.279], [2.636, 6.539, 2.112], [0.943, 7.049, 5.956], [3.632, 8.168, 4.176], [5.322, 0.994, 0.976], [6.117, 4.205, 10.349], [9.31, 3.875, 8.898], [5.625, 8.92, 5.992], [4.971, 0.093, 3.444], [0.466, 5.615, 0.507], [2.553, 0.959, 3.097], [7.587, 3.471, 4.831], [8.357, 5.704, 2.97], [1.467, 3.353, 5.487], [1.428, 8.976, 0.548], [8.686, 9.024, 9.309], [6.832, 4.074, 7.324], [5.227, 5.465, 2.489], [0.875, 7.431, 9.015], [3.777, 6.428, 10.249], [10.507, 1.083, 2.321], [5.974, 10.369, 8.729], [7.643, 7.101, 5.257], [1.143, 4.932, 7.729], [5.884, 1.571, 6.549], [1.002, 1.566, 8.278], [9.061, 1.253, 10.352], [4.37, 9.004, 1.348], [3.491, 7.299, 7.005], [1.473, 9.275, 3.721]], "Sn": [[4.088, 4.56, 3.918], [1.035, 2.272, 3.716], [3.687, 2.052, 1.721], [4.599, 0.062, 7.429], [1.782, 8.221, 7.445], [4.909, 3.278, 7.167]], "W": [[7.376, 9.129, 5.288], [9.993, 2.237, 9.148], [7.515, 7.69, 10.048], [1.005, 5.077, 5.976], [5.89, 10.066, 1.797]], "Zn": [[1.888, 7.0, 0.295], [1.567, 0.941, 6.584], [10.377, 8.745, 10.133], [7.461, 4.651, 9.082], [4.524, 6.858, 8.5], [3.204, 9.623, 10.404], [6.724, 6.709, 2.951], [9.697, 6.348, 1.691], [5.718, 1.713, 4.481], [7.813, 2.389, 6.426], [7.804, 10.474, 8.342], [4.456, 7.006, 1.463], [9.444, 6.797, 4.563], [1.26, 10.322, 1.884], [7.098, 5.262, 5.741], [6.352, 3.911, 1.637], [8.615, 9.107, 2.434], [1.304, 4.941, 2.135], [10.5, 5.611, 9.216]]}}, "structure_relaxed_by_dft": {"cubic_cell_side_angstrom": 10.565, "positions_angstrom": {"Ga": [[8.692, 3.951, 3.468], [8.867, 1.527, 1.607], [4.372, 4.668, 10.016], [4.582, 7.418, 5.524], [3.327, 10.03, 4.144], [2.398, 2.097, 9.55], [0.138, 9.772, 4.94], [1.958, 7.313, 3.68]], "O": [[8.572, 6.248, 9.5], [4.275, 3.147, 5.296], [9.103, 8.019, 0.992], [3.252, 0.142, 5.893], [9.799, 5.015, 5.645], [6.647, 6.834, 0.847], [6.289, 7.476, 8.74], [3.371, 3.317, 0.133], [2.653, 0.854, 0.384], [5.14, 2.909, 2.863], [3.127, 9.499, 8.464], [6.696, 8.651, 3.193], [6.726, 9.265, 0.407], [2.544, 3.511, 2.776], [0.691, 9.657, 6.7], [8.896, 1.484, 7.71], [0.264, 1.052, 5.074], [7.678, 0.257, 2.198], [5.258, 5.762, 5.182], [8.297, 9.346, 6.753], [7.277, 0.284, 4.836], [3.711, 1.892, 8.156], [0.703, 2.797, 10.297], [0.274, 6.636, 3.296], [4.21, 4.8, 8.175], [2.488, 5.602, 4.698], [10.487, 3.785, 3.151], [8.082, 3.129, 1.903], [9.205, 8.951, 4.273], [2.629, 6.522, 2.106], [0.924, 7.045, 5.941], [3.645, 8.157, 4.152], [5.333, 1.007, 0.981], [6.107, 4.185, 10.325], [9.306, 3.882, 8.869], [5.619, 8.935, 5.999], [4.975, 0.109, 3.449], [0.454, 5.6, 0.504], [2.555, 0.953, 3.093], [7.551, 3.435, 4.812], [8.335, 5.699, 2.991], [1.454, 3.34, 5.48], [1.437, 8.961, 0.545], [8.679, 9.017, 9.306], [6.826, 4.067, 7.316], [5.21, 5.473, 2.488], [0.881, 7.408, 9.005], [3.774, 6.437, 10.234], [10.506, 1.082, 2.313], [5.96, 10.382, 8.735], [7.624, 7.107, 5.281], [1.164, 4.914, 7.717], [5.879, 1.566, 6.546], [1.003, 1.565, 8.276], [9.038, 1.237, 10.334], [4.36, 9.01, 1.369], [3.481, 7.287, 6.981], [1.472, 9.257, 3.719]], "Sn": [[4.082, 4.556, 3.915], [1.042, 2.265, 3.709], [3.695, 2.044, 1.721], [4.595, 0.058, 7.42], [1.776, 8.209, 7.434], [4.907, 3.269, 7.16]], "W": [[7.378, 9.126, 5.291], [9.973, 2.233, 9.133], [7.506, 7.685, 10.043], [0.998, 5.07, 5.964], [5.897, 10.066, 1.814]], "Zn": [[1.884, 6.984, 0.287], [1.56, 0.956, 6.579], [10.373, 8.732, 10.119], [7.461, 4.644, 9.074], [4.52, 6.851, 8.478], [3.213, 9.607, 10.387], [6.712, 6.716, 2.935], [9.674, 6.328, 1.693], [5.743, 1.732, 4.465], [7.808, 2.36, 6.41], [7.791, 10.462, 8.346], [4.448, 7.02, 1.464], [9.425, 6.792, 4.571], [1.268, 10.306, 1.872], [7.098, 5.256, 5.742], [6.344, 3.926, 1.628], [8.633, 9.114, 2.427], [1.303, 4.92, 2.118], [10.484, 5.588, 9.199]]}}, "run_times": ["r²SCAN response to a field in our DFT code, 4 runs (96 to 103 atoms): 29 to 32 s each on one H100."]}